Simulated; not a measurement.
{"formula": "Ni3TeO8", "space_group": "P2", "property": "electric field gradients and quadrupole couplings", "method": {"name": "r²SCAN+U (U = 2.4 eV on Ni)", "program": "our DFT code", "known_error": "In our tests on 74 crystals, none a known magnet or with a U, 83 quadrupole couplings lay typically 10% from the measured ones, but small ones can be far off, and in four salts with nearly degenerate d orbitals Fe's Mössbauer splittings were mostly 1.6 to 3 times too large."}, "notes": ["The gradients are for atoms at rest. Vzz is the tensor's principal value of largest size. A coupling is the size of eQVzz/h, for the isotope's tabulated quadrupole moment Q (Stone, IAEA, INDC(NDS)-0833, 2021). A site's number counts its element's sites in the structure's order.", "Spin–orbit coupling is left out, which can move the gradients at and beside Te. In our tests it moved some heavy elements' by next to nothing, and Bi's in Bi₂Se₃ by over half.", "The remaining notes are on the crystal's structure and ground state.", "r²SCAN+U can choose the wrong magnetic order, or give one to a crystal that really has none."], "caution": "Some of these results are doubtful; see the notes after them.", "values": {"sites": {"Ni1": {"Vzz_1e21_V_per_m2": 1.85, "asymmetry": 0.44, "isotope": "61Ni", "quadrupole_coupling_size_MHz": 7.23, "highest_NQR_line_MHz": 3.73}, "Ni2": {"Vzz_1e21_V_per_m2": 2.51, "asymmetry": 0.97, "isotope": "61Ni", "quadrupole_coupling_size_MHz": 9.81, "highest_NQR_line_MHz": 5.63}, "Ni3": {"Vzz_1e21_V_per_m2": 1.68, "asymmetry": 0.48, "isotope": "61Ni", "quadrupole_coupling_size_MHz": 6.57, "highest_NQR_line_MHz": 3.41}, "Te": {"Vzz_1e21_V_per_m2": -2.05, "asymmetry": 0.77}, "O1": {"Vzz_1e21_V_per_m2": -17.2, "asymmetry": 0.25, "Vzz_axis": "at 86° to its shortest bond (to Ni)", "isotope": "17O", "quadrupole_coupling_size_MHz": 10.6, "highest_NQR_line_MHz": 3.15}, "O2": {"Vzz_1e21_V_per_m2": -13.3, "asymmetry": 0.7, "isotope": "17O", "quadrupole_coupling_size_MHz": 8.22, "highest_NQR_line_MHz": 2.29}, "O3": {"Vzz_1e21_V_per_m2": -15.1, "asymmetry": 0.2, "isotope": "17O", "quadrupole_coupling_size_MHz": 9.37, "highest_NQR_line_MHz": 2.79}, "O4": {"Vzz_1e21_V_per_m2": -15.8, "asymmetry": 0.21, "isotope": "17O", "quadrupole_coupling_size_MHz": 9.79, "highest_NQR_line_MHz": 2.91}}}, "structure": {"cell": {"a": 4.387, "b": 5.507, "c": 4.896, "beta": 88.59}, "sites": [["Ni", "1a", 0, 0, 0], ["Ni", "1b", 0, 0.6995, 0.5], ["Ni", "1c", 0.5, 0.4983, 0], ["Te", "1d", 0.5, 0.2052, 0.5], ["O", "2e", 0.2298, 0.7283, 0.1633], ["O", "2e", 0.2457, 0.9633, 0.6662], ["O", "2e", 0.2658, 0.2458, 0.1754], ["O", "2e", 0.2698, 0.4631, 0.6821]], "relaxed_in": "r²SCAN+U (U = 2.4 eV on Ni)", "starting_structure": "a calculated one from the Alexandria database"}, "ground_state": {"method": "r²SCAN+U", "program": "our DFT code", "energy_above_hull_meV_per_atom": 165, "magnetic_order": "ferromagnetic"}, "notes_on_the_results": {"notes": ["By Löwdin's projections, O1's p orbital along the axis of Vzz holds 1.88 electrons, and the two across it 1.49 each on average; O3's p orbital along the axis of Vzz holds 1.89 electrons, and the two across it 1.55 each on average; O4's p orbital along the axis of Vzz holds 1.91 electrons, and the two across it 1.55 each on average. These counts move charge from anions to cations, so they compare only between sites with like neighbours, and to about 0.03 electron. In our tests such counts followed large changes of a gradient, but not always those of about 10%.", "The gradient at Ni1, Ni2 and Ni3 is less sure than the known error says. In our repeats of gradients over 0.3 × 10²¹ V/m² that passed our other checks, our DFT code's and VASP's sizes differed by over a quarter at 17 of 48 sites of Ni and 12 of 44 of Ir, against 4% of all others.", "At Ni1, Ni2, Ni3 and Te, a coarser mesh of k-points may change the gradient by up to a quarter, or by 0.04 × 10²¹ V/m² where it is small.", "The gradients are those of the magnetic state, whose order, uneven filling of the orbitals or slight distortion can give a site a gradient or an asymmetry that the structure's symmetry forbids. Where it makes a site's atoms differ, the largest is given. Vzz runs from −17.2 to +11.9 at O1, from −13.3 to +11.4 at O2, from −15.1 to −14.1 at O3 and from −15.8 to −15.1 at O4. An NQR line leaves out the hyperfine field of that order, which would split it.", "Where the asymmetry is near 1, Vzz's sign and axis say little.", "The remaining notes are on the crystal's structure and ground state.", "The gap depends on the magnetic order: on the k-points of the final runs in r²SCAN+U, an order with opposed spins at +5.9 meV per Ni has a gap of about 0.3 eV, where the given order has none.", "A distortion to a lower symmetry strains the crystal by up to 1.5% and shifts atoms by up to 0.07 Å, which is averaged out in the structure that is given.", "The electrons with a U may settle in several states, and this is the lowest that a search found in this cell.", "The crystal comes out as a metal with its U, which suits insulators: a U favours moments, and an order of charges or orbitals that would open a gap can be missed."]}, "run_times": {"this_property": ["Our DFT code, r²SCAN+U single point with electric field gradients, 2 runs (24 atoms, spin-polarised): 5.4 min (378 k-points) and 52 min (810 k-points) on 16 vCPUs (AMD EPYC).", "Our DFT code, r²SCAN+U single point (24 atoms, 378 k-points, spin-polarised): 6.3 min on 16 vCPUs (AMD EPYC).", "Together these used 17 vCPU-hours."]}}